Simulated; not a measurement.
{"formula": "Tl2SnAs2S6", "space_group": "P-3", "property": "orbital make-up of the electronic states", "method": {"name": "r²SCAN+rVV10, with Löwdin's projections of the states", "program": "our DFT code", "known_error": "In our tests on 61 crystals, our DFT code and VASP agreed within 0.05 eV on a centre and 1 point on a share nine times in ten, but another choice of orbitals often changes a share by 10 to 60% of itself, and typically moves a centre by 0.1 eV, or by 0.3 for an early metal's d and 0.7 for a metal's p."}, "notes": ["Our DFT code projects the states on free atoms' orbitals, made orthogonal by Löwdin's method, and our own script averages over energy, so counts and shares are approximate.", "A shell's centre is the mean energy of the middle 80% of its filled states, over all its element's atoms, and its marks are the means around their 10% and 90% points. Its count includes its share of the bonds, so a formally empty shell has one too.", "Energies are from the valence-band top, and states are counted down to −17 eV. A shell may have gaps between its marks, so its centre is a mean and needn't be a level. Weight in a distant band can pull a mark far out, and the centre too.", "The shares of the highest filled and the lowest empty state are means over any states that are degenerate with them. Those within 0.3 eV can differ, since a flatter band nearby can outweigh that state.", "The rest of the states lies in shells that aren't named, such as most elements' outer s, or in no orbital, as between the atoms.", "These states are calculated without spin–orbit coupling, which would split Sn 5p and Tl 6p.", "The remaining notes are on the crystal's structure and ground state.", "The gap in r²SCAN+rVV10 is typically 20 to 30% too narrow, by our tests."], "values": {"filled_shells": {"Tl 6s": {"electrons_per_atom": 1.9, "centre_eV": -3.86, "lower_mark_eV": -5.6, "upper_mark_eV": -0.7}, "Tl 6p": {"electrons_per_atom": 0.9, "centre_eV": null, "lower_mark_eV": null, "upper_mark_eV": -1.0}, "Sn 5s": {"electrons_per_atom": 1.2, "centre_eV": -7.96, "lower_mark_eV": -13.5, "upper_mark_eV": -4.1}, "Sn 5p": {"electrons_per_atom": 2.0, "centre_eV": null, "lower_mark_eV": null, "upper_mark_eV": -2.0}, "As 4s": {"electrons_per_atom": 1.7, "centre_eV": -10.61, "lower_mark_eV": -14.8, "upper_mark_eV": -3.1}, "As 4p": {"electrons_per_atom": 2.8, "centre_eV": null, "lower_mark_eV": null, "upper_mark_eV": -1.3}, "S 3p": {"electrons_per_atom": 4.5, "centre_eV": -2.35, "lower_mark_eV": -5.9, "upper_mark_eV": -0.5}}, "shares_within_0.3_eV_of_the_valence_band_top_percent": {"S 3p": 81, "Tl 6s": 9, "As 4p": 4, "As 4s": 2, "Tl 6p": 1, "Sn 5p": 1, "the rest": 2}, "shares_within_0.3_eV_of_the_conduction_band_bottom_percent": {"S 3p": 46, "Sn 5s": 26, "Tl 6p": 9, "As 4s": 2, "As 4p": 2, "Tl 6s": 1, "Sn 5p": 1, "the rest": 14}, "shares_of_the_highest_filled_state_percent": {"S 3p": 88, "Tl 6s": 7, "As 4s": 1, "As 4p": 1, "the rest": 2}, "shares_of_the_lowest_empty_state_percent": {"S 3p": 42, "Sn 5s": 29, "Tl 6p": 12, "As 4p": 1, "As 4s": 1, "the rest": 16}}, "structure": {"cell": {"a": 6.685, "c": 7.155}, "sites": [["Tl", "2d", "1/3", "2/3", 0.3831], ["Sn", "1a", 0, 0, 0], ["As", "2d", "1/3", "2/3", 0.9253], ["S", "6g", 0.1203, 0.3347, 0.7679]], "relaxed_in": "r²SCAN+rVV10", "starting_structure": "a measured one from the Crystallography Open Database"}, "ground_state": {"method": "r²SCAN+rVV10", "program": "our DFT code", "energy_above_hull_meV_per_atom": 0, "magnetic_order": "none"}, "notes_on_the_results": {"notes": ["Part of Tl 6p lies far down, among the s bands, which pull its lower mark down to −13.7 eV, and can pull its centre too, which comes out at −4.18 eV, so neither is given as a value.", "Part of Sn 5p lies far down, among the s bands, which pull its lower mark down to −13.2 eV, and can pull its centre too, which comes out at −5.98 eV, so neither is given as a value.", "Part of As 4p lies far down, among the s bands, which pull its lower mark down to −12.3 eV, and can pull its centre too, which comes out at −4.57 eV, so neither is given as a value."]}, "run_times": {"this_property": ["Our DFT code, r²SCAN+rVV10 single point with density of states (11 atoms, 100 k-points, 800-point k-mesh for the density of states): 25 s on 16 vCPUs (AMD EPYC)."]}}